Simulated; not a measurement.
{"formula": "Ta8Co", "space_group": "I4/mmm", "property": "magnetic moments under pressure", "method": {"name": "r²SCAN, from cells of slightly less and more volume with the shape and atoms relaxed, at 0 K", "program": "dft", "known_error": "In our tests of r²SCAN on three strongly magnetic metals, the net moment's fall with pressure was within 12% of the measured one in two of them, but three times too small in YFe₂, and in 29 crystals whose d ln m/d ln V was 1 or more, another meta-GGA found no magnetic order in half, and typically differed by a factor of two in the rest."}, "notes": ["The values leave out spin–orbit coupling.", "The remaining notes are on the crystal's structure and ground state.", "r²SCAN puts the magnetic metals Cr, Fe and Co too low in energy beside many of their compounds, so one that has been made can seem unstable, most of all where that element is among its competing phases.", "r²SCAN can give a metal moments that are too large, or that the real one lacks, and can choose the wrong order."], "caution": "Some of these results are doubtful; see the notes after them.", "values": {"log_moment_slope_with_log_volume": 2.4, "hydrostatic_bulk_modulus_GPa": 199}, "structure": {"cell": {"a": 9.652, "c": 3.332}, "sites": [["Ta", "8h", 0.338, 0.338, 0], ["Ta", "8i", 0.3314, 0, 0], ["Co", "2a", 0, 0, 0]], "relaxed_in": "r²SCAN", "starting_structure": "a calculated one from the Alexandria database"}, "ground_state": {"method": "r²SCAN", "program": "dft", "energy_above_hull_meV_per_atom": 53, "magnetic_order": "ferrimagnetic", "kind_of_order_is_decided_in_this_method": false}, "notes_on_the_results": {"notes": ["With 2% less and more volume (steps of 0.02 in ln V), and the shape and atoms relaxed, in the same magnetic order, the pressure changes by +4.12 and −3.84 GPa, which is a bulk modulus of 199 GPa. Each 1% of volume changes a by 0.33% and c by 0.34%.", "The integral of the spin density's size, which is 0.27 μB per atom, changes by −5.17% when squeezed and by +4.44% when stretched, so d ln m/d ln V is 2.40. The net moment changes by +0.007 and +0.003 μB per formula unit.", "Its elastic constants didn't settle whether the structure is mechanically stable, and these results are for it with its symmetry kept.", "The remaining notes are on the crystal's structure and ground state.", "The magnetic order is undecided, since the lowest states are too close to rank with confidence.", "A non-collinear magnetic order, of which none was calculated, is likely to be lower."]}, "run_times": {"this_property": ["r²SCAN relaxation in a fixed cell, 7 runs (9 atoms, 648 k-points, spin-polarised): from 19 s to 29 s (both of those: 3 steps) on 16 vCPUs (AMD EPYC), summing to 2.9 min."]}}